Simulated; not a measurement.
{"step": "SiH3Cl* → SiH3* + Cl*", "face": "hexagonal MoSi₂(10-11)", "about": "Part of a network of reactions for the thermal atomic layer deposition of MoSi2 on itself. The slab was cut from the crystal at rev-vdW-DF2's lattice (a = 4.612, c = 6.600 Å), and is 6.8 Å thick, with its lowest 45% of atoms held and Si outermost. In rev-vdW-DF2 it had the lowest surface energy, by only 0.7%, of 24 endings of 6 low-index faces that aren't polar, each in its smallest cell, at chemical potentials midway between those of the film's equilibria with its two neighbouring solids. In rev-vdW-DF2's tests of this slab with Cl, CO and an adatom, a finer k-mesh than the energies' moved an energy of adsorption by up to 0.02 eV (1.5%), a wider cell (where the site was the same) by 0.02 eV (1.3%), and more held layers by 0.03 eV (2.0%), where the percentages are of those energies' mean size. The solid MoSi2 of a cycle's reactions is the usual form, against which this one's static energy is +0.028 eV an atom in rev-vdW-DF2. The film is taken to be this form of the crystal, though it may grow in another, or be amorphous.", "method": "Plane-wave PAW DFT in our DFT code. rev-vdW-DF2 made the structures and vibrations, from starts that learned potentials proposed, and r²SCAN+rVV10, optB88-vdW and RPBE are single points on those structures. optB88-vdW is close kin to rev-vdW-DF2, so their agreement shows little, and RPBE has no dispersion, so it binds large fragments too weakly. A star marks what is adsorbed. Each fragment is alone in its cell on a clean face, where a film that grows is crowded and rough. Energies are electronic, with no zero-point energy unless they say so. The slab is Mo18Si42, with its lowest 27 atoms held, in a cell of 1.07 nm² by 25 Å, with a dipole correction. Its k-mesh is 2×2 shifted for structures and 3×3 for energies, which are extrapolated from a Gaussian smearing of 0.2 eV. Each energy had a search for lower electronic states. rev-vdW-DF2's also tested for a magnet, and the other methods have spin only where it found one. Wavenumbers are with the slab held still, so by the reduced mass the stretch of a bond to one of its atoms is too low, by up to about half where that atom is much the lighter. Reactants and products are each at their lowest found, and apart, from runs that aren't among those timed here. For a metal complex that any cycle doses, a whole silane, H2, O2, O3 and N2O, that is only among the forms in which it lands from the gas. Free molecules and solids were relaxed in rev-vdW-DF2 too, in cells and meshes of their own, and each method has one cutoff for them and the slab. Atoms count as bonded within 1.22 times the sum of their covalent radii plus 0.1 Å, and hollows of different stacking aren't told apart.", "search": "The learned potential PET-MAD began 18 scans and 40 guesses with the bonds half made, and refined the lowest, which it also tried at 24 other places. Another learned potential climbed from 32 copies of the lowest tops. DFT tried 2 of the lowest paths, and a lower one may exist. Moves between sites and conformers are taken to be faster than the step. One calculator jumped between all these structures, which is the likely cause of any warning on its trajectory's energy.", "known_errors": ["Against 15 barriers of small molecules on Ru, Rh, Ir and NiAl, derived from measurements (three are those of functionals that match molecular beams, one of them RPBE), the mean absolute error was 0.41 eV (46% of the mean size) in rev-vdW-DF2, 0.50 (55%) in r²SCAN+rVV10, 0.35 (39%) in optB88-vdW and 0.16 (18%) in RPBE. On average rev-vdW-DF2 put the 7 from the gas 0.56 eV (77%) too low, the 5 splittings on the surface 0.29 eV (31%) too low and the 3 recombinations 0.28 eV (22%) too high. In rev-vdW-DF2, 29 differences between them of over 0.2 eV (0.87 on average) were 58% off, and 86% had the right sign. So rev-vdW-DF2 missed our pass mark (0.2 eV and 25%, with differences under 50% off and 85% right in sign). RPBE met it. Trends between faces are barely tested. No measured case had a halogen, a precursor or a large ligand, or was on Mo or a silicide.", "A random 162 steps were searched again on PET-MAD alone, about three times as hard and from another seed. In rev-vdW-DF2 its top was over 0.1 eV lower (about 14% of a typical barrier) in 24, and that much higher in 11. Only 10 of the lower ones were converged saddles that lead to the products, and those were at most 0.5 eV lower.", "As a test of the program alone, VASP made r²SCAN+rVV10 single points on the same structures for 1099 steps of smaller fragments without spin. Its barriers differed from our DFT code's by a mean 0.004 eV (0.6% of their mean size), and by at most 0.03."], "outcome": "The top is a saddle that was converged on DFT's forces, with a negative curvature along its mode. DFT relaxations from its two sides gave the structures before and after it. Those could stop at 0.05 eV/Å, so either may be a shelf and no true minimum. The saddle's mode hardly changes the reacting Si–Cl distance, so it's mainly another motion, such as a turn, a slide or an approach to the slab.", "top_above_the_reactants_eV": {"rev-vdW-DF2": 0.22, "r²SCAN+rVV10": 0.22, "optB88-vdW": 0.25, "RPBE": 0.35, "range": "0.13 eV, 50% of their mean size (0.03 eV without RPBE)"}, "top_above_the_free_molecule_eV": {"rev-vdW-DF2": -0.13, "r²SCAN+rVV10": -0.12, "optB88-vdW": -0.16, "RPBE": 0.5, "range": "0.66 eV, 290% of their mean size (0.04 eV without RPBE)", "signs": "differ, but only by RPBE's"}, "reaction_energy_eV": {"rev-vdW-DF2": -1.02, "r²SCAN+rVV10": -1.25, "optB88-vdW": -0.88, "RPBE": -0.57, "range": "0.68 eV, 73% of their mean size (0.37 eV without RPBE)", "signs": "agree"}, "rates": {"about": "By transition-state theory, at kT/h over the highest in free energy of the top and the two sides, with no tunnelling, diffusion or count of equivalent paths. Where two fragments meet, a constant is per site, and is to be multiplied by both coverages. The adsorbate's atoms vibrate harmonically on a rigid slab, with imaginary modes and those under 50 cm⁻¹ raised to that, which understates the entropy of what is loosely bound.", "°C": [200, 300, 400], "forward": {"rev-vdW-DF2_zero_point_change_to_the_top_eV": -0.02, "rev-vdW-DF2_prefactor_over_the_top_at_300_°C_per_s": "5.4e+11", "log10_rate_constant_per_s": {"rev-vdW-DF2": [9.6, 10.0, 10.2], "r²SCAN+rVV10": [9.6, 9.9, 10.2], "optB88-vdW": [9.3, 9.7, 10.0], "RPBE": [8.2, 8.8, 9.3], "range": [1.4, 1.2, 0.9], "range_without_RPBE": [0.3, 0.3, 0.2]}}, "backward": {"rev-vdW-DF2_zero_point_change_to_the_top_eV": 0.03, "rev-vdW-DF2_prefactor_over_the_top_at_300_°C_per_s": "4.3e+13", "log10_rate_constant_per_s": {"rev-vdW-DF2": [0.1, 2.5, 4.1], "r²SCAN+rVV10": [-2.4, 0.4, 2.4], "optB88-vdW": [1.2, 3.4, 4.9], "RPBE": [3.5, 5.3, 6.6], "range": [5.9, 4.9, 4.2], "range_without_RPBE": [3.6, 3.0, 2.5]}}, "from_the_gas": {"about": "Of an ideal gas that is trapped at every collision, and then either leaves or takes this step, on 15 sites a nm².", "collisions_per_site_and_s_at_10_Pa": [9900.0, 9000.0, 8300.0], "log10_chance_per_collision": {"rev-vdW-DF2": [-2.2, -2.2, -2.3], "r²SCAN+rVV10": [-2.3, -2.3, -2.3], "optB88-vdW": [-1.8, -1.9, -2.0], "RPBE": [-8.8, -7.7, -6.9], "range": [7.0, 5.8, 4.9], "range_without_RPBE": [0.5, 0.4, 0.3]}}}, "in_rev-vdW-DF2": {"apart": {"SiH3Cl*": "no bond to the slab", "Cl*": "Cl to 1 Mo and 1 Si", "SiH3*": "Si to 1 Mo and 1 Si; H to 1 Mo"}, "along_the_path": {"before": {"eV_against_the_top_on_the_structures_mesh": -0.2, "parting_Si1–Cl5_Å": 2.08, "bonded": "no bond to the slab"}, "top": {"eV_against_the_top_on_the_structures_mesh": 0.0, "parting_Si1–Cl5_Å": 2.08, "bonded": "no bond to the slab"}, "after": {"eV_against_the_top_on_the_structures_mesh": -1.08, "parting_Si1–Cl5_Å": 3.42, "bonded": "Si to 1 Mo and 1 Si; H to 1 Mo and 1 Si; Cl to 1 Si"}}, "at_the_top": {"bonds_to_the_slab_Å": "none, and the nearest contact is 2.34 Å", "own_bonds_Å": {"Si1–H2": 1.49, "Si1–H3": 1.49, "Si1–H4": 1.51, "Si1–Cl5": 2.08}, "bader_charge_e": -0.04, "bader_charges_e": {"Si1": 2.64, "H2": -0.63, "H3": -0.65, "H4": -0.65, "Cl5": -0.75}, "work_function_eV": {"clean": 5.07, "with_it": 4.89}, "largest_move_of_a_slab_atom_Å": 0.17, "wavenumbers_cm-1": "74i 26 40 73 113 195 500 612 661 821 853 898 1937 2168 2191", "structure_Å": "Si1 0.00 0.00 2.39; H2 -0.84 0.47 3.53; H3 -0.20 -1.44 2.10; H4 -0.26 0.85 1.18; Cl5 2.00 0.31 2.84"}}, "notes": ["SiH3Cl* is taken as it lands from the gas, with no full bond from its Si to the slab. A form with one may be much lower, and may be the one in which it lands on another face.", "Past the top further bonds part, to give SiH2* + Cl* + H*, so the path doesn't end at the equation's products, and any backward rate follows only from detailed balance.", "In RPBE the reactant lies above the free molecule at this structure, so that method's rates here mean little."], "run_times": ["a search for a fragment's poses with the learned potential PET-MAD (65 atoms): 155 s on 16 vCPUs (AMD EPYC).", "a search for a step's saddles with the learned potential PET-MAD (65 atoms): 1,391 s on 16 vCPUs (AMD EPYC).", "rev-vdW-DF2 search for a saddle and its ends in our DFT code, with the learned potential PET-MAD choosing the steps, 2 runs (65 atoms): 316 to 357 s each on 16 vCPUs (AMD EPYC, Intel Xeon).", "rev-vdW-DF2 relaxation of a slab in our DFT code (60 atoms): 35 s on 16 vCPUs (Intel Xeon).", "rev-vdW-DF2 single point on a slab in our DFT code, with a search for lower electronic states, 3 runs (60 to 65 atoms): 21 to 159 s each on 16 vCPUs (AMD EPYC, Intel Xeon).", "r²SCAN+rVV10 single point on a slab in our DFT code, with a search for lower electronic states, 2 runs (60 to 65 atoms): 94 to 151 s each on 16 vCPUs (Intel Xeon).", "optB88-vdW single point on a slab in our DFT code, with a search for lower electronic states, 2 runs (60 to 65 atoms): 26 to 38 s each on 16 vCPUs (AMD EPYC, Intel Xeon).", "RPBE single point on a slab in our DFT code, with a search for lower electronic states, 2 runs (60 to 65 atoms): 33 s each on 16 vCPUs (Intel Xeon).", "searches for saddles and their ends with a learned potential, and not DFT (65 atoms): 27 s on one shared H100.", "rev-vdW-DF2 force constants of an adsorbate by finite differences in our DFT code (65 atoms): 369 s on 16 vCPUs (Intel Xeon)."]}